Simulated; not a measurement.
{"formula": "Rb3HCl2", "space_group": "P-3m1", "property": "orbital make-up of the electronic states", "method": {"name": "r²SCAN+rVV10, with Löwdin's projections of the states", "program": "our DFT code", "known_error": "In our tests on 61 crystals, our DFT code and VASP agreed within 0.05 eV on a centre and 1 point on a share nine times in ten, but another choice of orbitals often changes a share by 10 to 60% of itself, and typically moves a centre by 0.1 eV, or by 0.3 for an early metal's d and 0.7 for a metal's p."}, "notes": ["Our DFT code projects the states on free atoms' orbitals, made orthogonal by Löwdin's method, and our own script averages over energy, so counts and shares are approximate.", "A shell's centre is the mean energy of the middle 80% of its filled states, over all its element's atoms, and its marks are the means around their 10% and 90% points. Its count includes its share of the bonds, so a formally empty shell has one too.", "Energies are from the valence-band top, and states are counted down to −12 eV, or −17 for Rb 4p and Cl 3p. A shell may have gaps between its marks, so its centre is a mean and needn't be a level. Weight in a distant band can pull a mark far out, and the centre too.", "The shares of the highest filled and the lowest empty state are means over any states that are degenerate with them. Those within 0.3 eV can differ, since a flatter band nearby can outweigh that state.", "These states are calculated without spin–orbit coupling, which would split Rb 4p.", "The remaining notes are on the crystal's structure and ground state.", "The gap in r²SCAN+rVV10 is typically 20 to 30% too narrow, by our tests."], "caution": "Some of these results are doubtful; see the notes after them.", "values": {"filled_shells": {"Rb 4p": {"electrons_per_atom": 6.0, "centre_eV": -10.19, "lower_mark_eV": -10.4, "upper_mark_eV": -10.1}, "H 1s": {"electrons_per_atom": 1.6, "centre_eV": -0.14, "lower_mark_eV": -0.4, "upper_mark_eV": 0.0}, "Cl 3p": {"electrons_per_atom": 5.8, "centre_eV": -2.36, "lower_mark_eV": -2.7, "upper_mark_eV": -2.2}}, "shares_within_0.3_eV_of_the_valence_band_top_percent": {"H 1s": 83, "Cl 3p": 2, "the rest": 16}, "shares_within_0.3_eV_of_the_conduction_band_bottom_percent": {"Cl 3p": 1, "H 1s": 1, "the rest": 98}, "shares_of_the_highest_filled_state_percent": {"H 1s": 94, "the rest": 6}, "shares_of_the_lowest_empty_state_percent": {"the rest": 100}}, "structure": {"cell": {"a": 4.497, "c": 11.082}, "sites": [["Rb", "1a", 0, 0, 0], ["Rb", "2d", "1/3", "2/3", 0.3531], ["H", "1b", 0, 0, 0.5], ["Cl", "2d", "1/3", "2/3", 0.8235]], "relaxed_in": "r²SCAN+rVV10", "starting_structure": "a calculated one from the Open Quantum Materials Database"}, "ground_state": {"method": "r²SCAN+rVV10", "program": "our DFT code", "energy_above_hull_meV_per_atom": 12, "magnetic_order": "none"}, "notes_on_the_results": {"notes": ["The highest energy at which Rb 4p holds most of the states is −9.99 eV, and the next band begins 7.15 eV above that.", "The rest of the states lies in shells that aren't named, such as most elements' outer s, or in no orbital, as between the atoms. At the conduction-band bottom it is so large that the named shells are a poor description. Most metals' empty p shells aren't projected on, so their neighbours' counts and shares take in part of that weight."]}, "run_times": {"this_property": ["Our DFT code, r²SCAN+rVV10 single point with density of states (6 atoms, 147 k-points, 980-point k-mesh for the density of states): 4 s on 16 vCPUs (AMD EPYC)."]}}